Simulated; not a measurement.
{"property": "hyperfine couplings of a paramagnetic defect, as ESR and ENDOR would see them", "host": "wurtzite AlN", "formula": "AlN", "defect": "Ga on a site of Al next to Hf on a site of Al", "symbol": "Ga_Al–Hf_Al", "charge": 0, "spin_S": "1/2", "method": "Every coupling is calculated by DFT, and not measured, in the plane-wave PAW program VASP 6.6.1 (a patched build), with the tensors as in Szász, Hornos, Marsman and Gali (Phys. Rev. B 88, 075202). Each is under its method's name: the screened hybrid HSE06; DD-PBE0, an unscreened hybrid with a share of 1/ε∞ = 0.236 of exact exchange (with ε∞ from r²SCAN in our DFT code); the meta-GGA r²SCAN; or the GGA PBEsol. With less exact exchange a trapped carrier tends to spread further. The cell has 160 sites, on r²SCAN's lattice from our DFT code, with the Γ point alone, a cutoff of 405 eV and the PAW files Al_GW, Ga_d_GW, Hf_sv and N. The starting structure and the spin came from an earlier search over sites, shapes and spins, in r²SCAN and HSE06 in our DFT code. HSE06 relaxed it at that spin, aiming at forces under 0.05 eV/Å. Each method was then made self-consistent at that one structure and spin, from HSE06's orbitals. To show the one k-point's error, which is probably smaller in the hybrids, PBEsol was also run on a 2×2×2 Monkhorst–Pack mesh. The contact term includes VASP's perturbative term for the core's polarisation at N, which VASP finds with a GGA's potential in every method. It leaves out the frozen core's polarisation at Al, Ga and Hf. No quadrupole coupling is given for Hf, as the field gradient there depends too much on the PAW file or on spin–orbit coupling. The calculation is scalar-relativistic, with no spin–orbit coupling, and so has no g shift and no orbital term. It has no vibrations either. Nuclear spins, moments and abundances are from EasySpin's table, after Stone (IAEA INDC(NDS)-0658 and 0650).", "lab_check": "Couplings of a host's own d metal, or of a guest like it, with spin in its d shell are hardly checked, and may be as poor as those of other transition metals. For transition-metal guests' own nuclei, the method missed its check against 28 measured couplings: HSE06's median error in a coupling's size was 39%, with 8 within 30%. DD-PBE0's was 39%, r²SCAN's 51% and PBEsol's 48%. Even the 16 d³ and d⁵ ions of V to Fe, which have little orbital moment, were all too small in size in HSE06, by 30 to 57%. The 5 d⁷ and d⁸ ions of Co, Ni and Cu, whose orbital term is left out, were all too large, by 15 to 216%. For nuclei other than transition-metal guests' own, the method passed its check against 73 measured couplings of 45 centres: HSE06's median error in a coupling's size was 7%, with 65 within 30%. DD-PBE0's was 7%, r²SCAN's 10% and PBEsol's 19%. HSE06's median error in 16 measured quadrupole couplings' sizes was 8%, and 58 of 71 centres had the point group of their source's model. Signs weren't checked, and many of the measured values were read from abstracts or from others' tables. Another 8 measured centres have no finished calculation.", "known_error": "In tests in HSE06 on a few centres, the largest coupling of the atom with the most spin changed by up to 7% in a cell twice as large (5 centres, in SiC, AlN, Si₃N₄ and HfO₂), by up to 3% with a higher cutoff and finer grids (9 centres), and by under 1% when relaxed further (10). In the first two of those tests, weaker couplings changed by up to 11% and 6%. All of those were at the Γ point. For five more centres in smaller cells of InGaZnO₄, In₂O₃ and ZnO, three of them at a mean-value point, the higher cutoff and finer grids changed none by over 4%. In narrower gaps the spin reaches further, and the errors are larger: for Se⁺ in Si, in PBEsol, 512 sites on a mesh changed the nearest Si's coupling by about 20%, and a weaker one by over a factor of two. Each PAW file was tested on a few small radicals or free ions, against all-electron X2C in PySCF in the same functional, with the coupling's operator by our own code. Each isotope below has VASP's error in a for the worst test with s-like spin, and for the worst with pure p or d spin, whose a comes from polarisation alone, where there was such a test. Those errors are percentages of the all-electron HSE06 value, and a positive one lies on the side away from zero. With p or d spin, much of r²SCAN's and PBEsol's difference from HSE06 in a is this error in the core's treatment, so b and the atoms' spins compare the functionals more fairly. The field gradients weren't tested in that way. Quadrupole couplings of B, Zn, Ga, Ge and In may be somewhat off. Searching 61 defects again, with three times the random moves, found a lower state at 7 of their 183 stable charges (4%).", "definitions": "Couplings are for H = S·A·I, with the state's whole spin S, and include the sign of the isotope's magnetic moment. The isotropic part a is the contact term. The axial part b is half of the dipolar principal value of largest size, so an axial tensor has a + 2b along its axis and a − b across it. At g = 2, 28.0 MHz splits a line by 1 mT. Vzz is the electric field gradient's principal value of largest size, and η is |Vxx − Vyy|/|Vzz|. In the methods other than HSE06, b and Vzz are from the principal values whose axes lie nearest to HSE06's. An atom's spin is the net spin, in electrons, of all the space that is nearer to it than to any other atom, so a vacancy's is shared among its neighbours. The parts by angular momentum are those within its PAW sphere, which misses much of a diffuse orbital and can take in some of a neighbour's. Places are in Å from the defect's middle. They and the axes are in the Cartesian frame of the primitive cell below. A small v is a vacancy.", "notes": ["Spin lies in the d shell of Hf. Except in high-spin d⁵ and octahedral d³, the missing orbital term can change its couplings by up to a factor of three, or even their sign.", "The quadrupole coupling of Al may be somewhat too small, through its PAW file."], "structure_in_HSE06": {"in_words": "One Ga lies on a 4-fold site of Al, with 4 N at 1.93 to 1.95 Å. One Hf lies on a 4-fold site of Al, with 5 N at 2.02 to 2.94 Å. Those two atoms are 3.14 Å apart.", "atoms_as_element_x_y_z_spin": ["Ga 0.78 0.39 1.30 0.01", "Hf -0.78 -0.39 -1.30 0.32", "N 0.79 2.23 0.70 0.04", "N 0.78 0.37 3.24 0.00", "N 2.36 -0.54 0.65 0.00", "N -0.83 -0.58 0.77 0.05", "N -2.52 0.43 -1.93 0.03", "N 0.96 0.43 -1.93 0.03", "N -0.78 -2.45 -1.83 0.03"]}, "spin_on_all_atoms_by_element": {"HSE06": {"Al": 0.34, "Ga": 0.01, "Hf": 0.32, "N": 0.32}, "DD-PBE0": {"Al": 0.34, "Ga": 0.01, "Hf": 0.32, "N": 0.32}, "r²SCAN": {"Al": 0.34, "Ga": 0.01, "Hf": 0.31, "N": 0.34}, "PBEsol": {"Al": 0.37, "Ga": 0.01, "Hf": 0.26, "N": 0.36}, "PBEsol on the mesh": {"Al": 0.36, "Ga": 0.01, "Hf": 0.3, "N": 0.33}}, "isotopes": {"¹⁷⁷Hf": {"I": "7/2", "γ/2π_MHz/T": 1.728, "Q_barn": 3.37, "natural_abundance_percent": 18.6, "tests_on_radicals": {"with pure d spin": "none", "with s-like spin": {"all_electron_a_in_HSE06_MHz": 511, "VASP's_error_percent": {"HSE06": 10, "r²SCAN": 10, "PBEsol": 12}}, "VASP's_error_in_b_in_HSE06_percent": -7}}, "⁶⁹Ga": {"I": "3/2", "γ/2π_MHz/T": 10.248, "Q_barn": 0.171, "natural_abundance_percent": 60.108, "tests_on_radicals": {"with s-like spin": {"all_electron_a_in_HSE06_MHz": 1783, "VASP's_error_percent": {"HSE06": -1, "r²SCAN": -3, "PBEsol": 0}}, "with pure p spin": {"all_electron_a_in_HSE06_MHz": -310, "VASP's_error_percent": {"HSE06": 22, "r²SCAN": 31, "PBEsol": 5}}, "VASP's_error_in_b_in_HSE06_percent": -2}}, "²⁷Al": {"I": "5/2", "γ/2π_MHz/T": 11.103, "Q_barn": 0.1466, "natural_abundance_percent": 100.0, "tests_on_radicals": {"with s-like spin": {"all_electron_a_in_HSE06_MHz": 640, "VASP's_error_percent": {"HSE06": -1, "r²SCAN": -5, "PBEsol": 0}}, "with pure p spin": {"all_electron_a_in_HSE06_MHz": -118, "VASP's_error_percent": {"HSE06": 4, "r²SCAN": 11, "PBEsol": -4}}, "VASP's_error_in_b_in_HSE06_percent": 0}}, "¹⁴N": {"I": "1", "γ/2π_MHz/T": 3.078, "Q_barn": 0.02044, "natural_abundance_percent": 99.632, "tests_on_radicals": {"with s-like spin": {"all_electron_a_in_HSE06_MHz": 127, "VASP's_error_percent": {"HSE06": 2, "r²SCAN": 13, "PBEsol": 5}}, "with pure p spin": {"all_electron_a_in_HSE06_MHz": 26.2, "VASP's_error_percent": {"HSE06": 6, "r²SCAN": 67, "PBEsol": 22}}, "VASP's_error_in_b_in_HSE06_percent": 3}}}, "about_the_shells": "No symmetry was imposed on the runs. The approximate point group has those of the crystal's operations that keep the nearby atoms within 0.07 Å (0.2 Å in a flexible network, if its bonds match), and the main spins and their couplings within 15%, in HSE06 or on a mesh if one was run. Spins and tensors are averaged over it, since the supercell and its k-point often have less symmetry than the defect. Where they split like nuclei by more than that, the group found is too low. A shell is the nuclei of one element that lie about as far from the defect's middle and whose principal values match within about 5% of the largest, by symmetry or by chance. Its values are their mean, and its place, neighbours and axis are those of one of them. Only the defect's own atoms, those with the most spin and the most strongly coupled are given, and none that lies nearly as close to the defect's image in the next cell. The values are for one frozen structure, whose spin can be gathered on fewer atoms than ESR finds. A real centre that hops or tunnels between like distortions shows their average, and one on another of the host's sites may differ.", "approximate_point_group": "C1", "shells": [{"nucleus": "¹⁷⁷Hf", "count": 1, "role": "the defect's own and the one with the most spin in HSE06", "place_Å": "-0.78 -0.39 -1.30", "neighbours": "5 N at 2.02 to 2.94 Å", "spin_on_each_atom": {"HSE06": 0.324, "DD-PBE0": 0.322, "r²SCAN": 0.313, "PBEsol": 0.263, "PBEsol on the mesh": 0.303}, "spin_in_its_sphere_in_HSE06": {"s": 0.004, "p": 0.015, "d": 0.185}, "isotropic_a_MHz": {"HSE06": 127, "DD-PBE0": 127, "r²SCAN": 133, "PBEsol": 124, "PBEsol on the mesh": 113}, "axial_b_MHz": {"HSE06": 25.3, "DD-PBE0": 25.5, "r²SCAN": 24.2, "PBEsol": 20.9, "PBEsol on the mesh": 24.2}, "principal_values_in_HSE06_MHz": [178, 103, 101], "axis_of_b_in_HSE06": "0.00 0.97 0.25"}, {"nucleus": "⁶⁹Ga", "count": 1, "role": "the defect's own", "caution": "Some of these results are doubtful; see the notes after them.", "place_Å": "0.78 0.39 1.30", "from_the_nearest_atom_with_the_most_spin_Å": 3.14, "neighbours": "4 N at 1.93 to 1.95 Å", "spin_on_each_atom": {"HSE06": 0.009, "DD-PBE0": 0.009, "r²SCAN": 0.007, "PBEsol": 0.01, "PBEsol on the mesh": 0.011}, "spin_in_its_sphere_in_HSE06": {"s": -0.001, "d": 0.002}, "isotropic_a_MHz": {"HSE06": -11.2, "DD-PBE0": -11.4, "r²SCAN": -10.4, "PBEsol": -13.0, "PBEsol on the mesh": -5.37}, "axial_b_MHz": {"HSE06": -0.91, "DD-PBE0": -0.91, "r²SCAN": -0.82, "PBEsol": -1.03, "PBEsol on the mesh": -1.2}, "principal_values_in_HSE06_MHz": [-13.0, -10.8, -9.74], "axis_of_b_in_HSE06": "0.25 0.97 0.00", "quadrupole_coupling_eQVzz/h_MHz": {"HSE06": 6.38, "DD-PBE0": 6.41, "r²SCAN": 6.32, "PBEsol": 6.65, "PBEsol on the mesh": 6.53}, "η_in_HSE06": 0.69, "notes_on_the_results": {"caution": ["Between the one k-point and the mesh, PBEsol differs by over a third in this shell's largest hyperfine coupling, so every method is rough there."]}}, {"nucleus": "²⁷Al", "count": 1, "place_Å": "-0.79 -2.37 1.31", "from_the_nearest_atom_with_the_most_spin_Å": 3.27, "neighbours": "4 N at 1.87 to 1.89 Å", "spin_on_each_atom": {"HSE06": 0.009, "DD-PBE0": 0.009, "r²SCAN": 0.009, "PBEsol": 0.01, "PBEsol on the mesh": 0.011}, "spin_in_its_sphere_in_HSE06": {"s": 0.004, "p": 0.003, "d": 0.001}, "isotropic_a_MHz": {"HSE06": 33.7, "DD-PBE0": 34.0, "r²SCAN": 34.7, "PBEsol": 42.4, "PBEsol on the mesh": 36.9}, "axial_b_MHz": {"HSE06": 1.58, "DD-PBE0": 1.59, "r²SCAN": 1.55, "PBEsol": 1.31, "PBEsol on the mesh": 1.77}, "principal_values_in_HSE06_MHz": [36.9, 32.2, 32.1], "axis_of_b_in_HSE06": "-0.03 0.98 -0.17", "quadrupole_coupling_eQVzz/h_MHz": {"HSE06": 1.34, "DD-PBE0": 1.34, "r²SCAN": 1.3, "PBEsol": 1.32, "PBEsol on the mesh": 1.39}, "η_in_HSE06": 0.28}, {"nucleus": "¹⁴N", "count": 1, "place_Å": "-0.78 3.12 -1.86", "from_the_nearest_atom_with_the_most_spin_Å": 3.56, "neighbours": "4 Al at 1.87 to 1.90 Å", "spin_on_each_atom": {"HSE06": 0.05, "DD-PBE0": 0.05, "r²SCAN": 0.052, "PBEsol": 0.045, "PBEsol on the mesh": 0.045}, "spin_in_its_sphere_in_HSE06": {"s": 0.008, "p": 0.022}, "isotropic_a_MHz": {"r²SCAN": 28.6, "PBEsol": 28.3, "PBEsol on the mesh": 21.6}, "core's_part_of_a_in_HSE06_MHz": -1.21, "axial_b_MHz": {"HSE06": 1.78, "DD-PBE0": 1.79, "r²SCAN": 1.91, "PBEsol": 1.44, "PBEsol on the mesh": 1.56}, "principal_values_in_HSE06_MHz": [29.1, 23.8, 23.7], "axis_of_b_in_HSE06": "-0.01 0.88 -0.47", "quadrupole_coupling_eQVzz/h_MHz": {"HSE06": 0.15, "DD-PBE0": 0.15, "r²SCAN": 0.15, "PBEsol": 0.1, "PBEsol on the mesh": 0.09}, "η_in_HSE06": 0.98}, {"nucleus": "²⁷Al", "count": 1, "place_Å": "-3.90 3.07 1.28", "from_the_nearest_atom_with_the_most_spin_Å": 5.33, "neighbours": "4 N at 1.87 to 1.90 Å", "spin_on_each_atom": {"HSE06": 0.008, "DD-PBE0": 0.008, "r²SCAN": 0.009, "PBEsol": 0.009, "PBEsol on the mesh": 0.009}, "spin_in_its_sphere_in_HSE06": {"s": 0.003, "p": 0.003, "d": 0.001}, "isotropic_a_MHz": {"r²SCAN": 27.6, "PBEsol": 32.4}, "axial_b_MHz": {"HSE06": 1.23, "DD-PBE0": 1.24, "r²SCAN": 1.28, "PBEsol": 1.01, "PBEsol on the mesh": 1.25}, "principal_values_in_HSE06_MHz": [27.7, 24.1, 24.0], "axis_of_b_in_HSE06": "0.90 -0.42 -0.09", "quadrupole_coupling_eQVzz/h_MHz": {"HSE06": 2.27, "DD-PBE0": 2.28, "r²SCAN": 2.22, "PBEsol": 2.1, "PBEsol on the mesh": 2.16}, "η_in_HSE06": 0.57}, {"nucleus": "²⁷Al", "count": 1, "place_Å": "2.34 3.08 1.28", "from_the_nearest_atom_with_the_most_spin_Å": 5.34, "neighbours": "4 N at 1.87 to 1.90 Å", "spin_on_each_atom": {"HSE06": 0.007, "DD-PBE0": 0.008, "r²SCAN": 0.008, "PBEsol": 0.009, "PBEsol on the mesh": 0.008}, "spin_in_its_sphere_in_HSE06": {"s": 0.003, "p": 0.002, "d": 0.001}, "isotropic_a_MHz": {"r²SCAN": 26.5, "PBEsol": 31.5, "PBEsol on the mesh": 25.0}, "axial_b_MHz": {"HSE06": 1.19, "DD-PBE0": 1.2, "r²SCAN": 1.24, "PBEsol": 0.98, "PBEsol on the mesh": 1.2}, "principal_values_in_HSE06_MHz": [26.6, 23.1, 23.0], "axis_of_b_in_HSE06": "0.91 0.40 0.12", "quadrupole_coupling_eQVzz/h_MHz": {"HSE06": 2.32, "DD-PBE0": 2.32, "r²SCAN": 2.26, "PBEsol": 2.15, "PBEsol on the mesh": 2.19}, "η_in_HSE06": 0.67}, {"nucleus": "²⁷Al", "count": 1, "place_Å": "-2.28 2.17 -1.19", "from_the_nearest_atom_with_the_most_spin_Å": 2.97, "neighbours": "4 N at 1.90 to 1.92 Å", "spin_on_each_atom": {"HSE06": 0.126, "DD-PBE0": 0.126, "r²SCAN": 0.124, "PBEsol": 0.108, "PBEsol on the mesh": 0.118}, "spin_in_its_sphere_in_HSE06": {"s": 0.001, "p": 0.015, "d": 0.014}, "isotropic_a_MHz": {"HSE06": 8.9, "DD-PBE0": 9.69, "r²SCAN": 11.5, "PBEsol": 22.0, "PBEsol on the mesh": 19.9}, "axial_b_MHz": {"HSE06": 8.18, "DD-PBE0": 8.21, "r²SCAN": 8.18, "PBEsol": 7.08, "PBEsol on the mesh": 8.08}, "principal_values_in_HSE06_MHz": [25.3, 0.74, 0.72], "axis_of_b_in_HSE06": "0.77 -0.57 0.28", "quadrupole_coupling_eQVzz/h_MHz": {"HSE06": -1.79, "DD-PBE0": -1.79, "r²SCAN": -1.77, "PBEsol": -1.79, "PBEsol on the mesh": -1.63}, "η_in_HSE06": 0.71}, {"nucleus": "²⁷Al", "count": 1, "place_Å": "0.72 2.17 -1.20", "from_the_nearest_atom_with_the_most_spin_Å": 2.98, "neighbours": "4 N at 1.90 to 1.92 Å", "spin_on_each_atom": {"HSE06": 0.124, "DD-PBE0": 0.124, "r²SCAN": 0.121, "PBEsol": 0.106, "PBEsol on the mesh": 0.116}, "spin_in_its_sphere_in_HSE06": {"s": 0.001, "p": 0.014, "d": 0.013}, "isotropic_a_MHz": {"HSE06": 7.69, "DD-PBE0": 8.46, "r²SCAN": 10.1, "PBEsol": 20.2, "PBEsol on the mesh": 18.7}, "axial_b_MHz": {"HSE06": 7.99, "DD-PBE0": 8.02, "r²SCAN": 7.97, "PBEsol": 6.91, "PBEsol on the mesh": 7.86}, "principal_values_in_HSE06_MHz": [23.7, -0.31, -0.28], "axis_of_b_in_HSE06": "0.77 0.57 -0.29", "quadrupole_coupling_eQVzz/h_MHz": {"HSE06": -1.81, "DD-PBE0": -1.81, "r²SCAN": -1.78, "PBEsol": -1.8, "PBEsol on the mesh": -1.65}, "η_in_HSE06": 0.59}], "agreement_between_methods": {"about": "Each is against HSE06. The overlap is 1 − Σ|s − s′|/Σ(|s| + |s′|) over all atoms, and is 1 where their spins are the same. The counts and the mean are over the shells above that have a principal value of 5 MHz or more in HSE06, and the mean is of the changes' sizes, in the principal value whose axis lies nearest to that of HSE06's largest. DD-PBE0 has nearly HSE06's share of exact exchange in this host, so their agreement is little test.", "DD-PBE0": {"overlap_of_the_atoms'_spins": 1.0, "shells_with_the_same_sign_of_a": "8 of 8", "same_strongest_shell": true, "mean_change_in_the_largest_principal_value_percent": 1}, "r²SCAN": {"overlap_of_the_atoms'_spins": 0.98, "shells_with_the_same_sign_of_a": "8 of 8", "same_strongest_shell": true, "mean_change_in_the_largest_principal_value_percent": 8}, "PBEsol": {"overlap_of_the_atoms'_spins": 0.88, "shells_with_the_same_sign_of_a": "8 of 8", "same_strongest_shell": true, "mean_change_in_the_largest_principal_value_percent": 24}}, "host_crystal": {"space_group": "P6_3mc", "primitive_cell_Å": ["3.1071 0.0000 0.0000", "-1.5536 2.6908 0.0000", "0.0000 0.0000 4.9789"], "supercell_matrix": [[-4, 0, 0], [1, -2, 2], [2, 5, 0]], "nearest_image_Å": 12.4}, "run_times": ["a rough start in PBEsol or PBEsol+U, an HSE06 relaxation, and the couplings in HSE06 and then in the three other methods, and in PBEsol on a mesh, in VASP (160 atoms): 2,533 s on 16 vCPUs (Intel Xeon)."]}